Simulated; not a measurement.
{"formula": "MgMn2V2O8", "space_group": "Amm2", "property": "relaxed structure and formation energy", "method": {"name": "r²SCAN+U (U = 1.7 eV on Mn and 1 eV on V)", "program": "dft", "known_error": "On oxides and halides with a U in our tests, it missed measured formation enthalpies by 0.03 eV per atom and volumes by 1% on average. Its competing phases and elements may have used any of our builds. Put on one zero, their energies agreed within 0.13 meV per atom in nine of ten, but about one magnetic run in fifty ended in another state."}, "notes": ["A learned potential took the relaxation's first steps, and DFT finished it. No distortion of lower symmetry was looked for, except any that an order of spins or orbitals brings, so the crystal may be unstable against one.", "The hull is built from a list of measured and predicted phases of these elements, in the same method. Most of those were relaxed by a learned potential and then loosely by DFT, which in a few left the potential's cell as it was.", "The energies of the metals with a U, and of O₂, F₂ and Cl₂, each have a shift that is fitted to measured formation enthalpies.", "A label such as V1 counts that element's sites, in the structure's order.", "The formation energy is relative to hcp Mg, Mn's fitted energy, V's fitted energy and O₂'s fitted energy.", "The relaxed crystal is itself among the listed phases, one from the Materials Project.", "Its gap is called direct or indirect in the zone of the magnetic cell, which is twice as large as the crystal's primitive cell and folds its bands.", "In our tests on oxides of divalent Mn or Ni, the gap in r²SCAN with a U was mostly too narrow, by up to 1.8 eV.", "r²SCAN+U can choose the wrong magnetic order, or give one to a crystal that really has none."], "values": {"formation_energy_eV_per_atom": -2.391, "energy_above_hull_meV_per_atom": 67, "band_gap_eV": 2.36, "gap_is_direct": false, "least_direct_gap_eV": 2.49, "density_g_per_cm3": 3.74, "volume_Å3_per_atom": 12.43, "magnetic_order": "antiferromagnetic", "kind_of_order_is_decided_in_this_method": true, "net_moment_μB_per_formula_unit": 0.0, "dimensions_of_bonding": 3, "is_polar": true, "nearest_neighbours_Å": {"V–O": 1.65, "Mg–O": 1.95, "Mn–O": 2.09}, "neighbours": {"Mg": "4 O (2 at 1.95 and 2 at 2.07 Å) [MgO₄, with angles of 82, 109 and 130°]", "Mn": "6 O (1 at 2.09, 3 at 2.16 and 2 at 2.25 Å) [MnO₆ octahedron, angles 84 to 95°]", "V1 and V2": "4 O at 1.65 to 1.79 Å [VO₄ tetrahedron, angles 99 to 113°]", "O1": "1 V at 1.65 Å and 1 Mn at 2.09 Å (V–O–Mn 136°)", "O2": "1 V at 1.74 Å, 1 Mg at 1.95 Å and 1 Mn at 2.16 Å", "O3": "1 V at 1.79 Å, 1 Mg at 2.07 Å and 2 Mn at 2.25 Å", "O4": "1 V at 1.71 Å and 2 Mn at 2.16 Å"}, "shortest_distances_of_other_pairs_Å": {"Mg–V": 2.72, "Mn–Mn": 3.1, "Mg–Mn": 3.42, "Mn–V": 3.47}, "lowest_mixture_of_other_formulas": [{"formula": "Mn3V2O8", "space_group": "Cmce", "share_of_atoms": 0.667, "formation_energy_eV_per_atom": -2.3, "structure_is_from": "the Materials Project"}, {"formula": "Mg3V2O8", "space_group": "Cmce", "share_of_atoms": 0.333, "formation_energy_eV_per_atom": -2.774, "structure_is_from": "the Materials Project"}], "energy_above_that_mixture_meV_per_atom": 67}, "structure": {"cell": {"a": 6.418, "b": 5.751, "c": 8.754}, "sites": [["Mg", "2a", 0, 0, 0], ["Mn", "4c", 0.2586, 0, 0.3414], ["V", "2a", 0, 0, 0.6893], ["V", "2b", 0.5, 0, 0.9838], ["O", "4c", 0.2067, 0, 0.5769], ["O", "4c", 0.2753, 0, 0.0947], ["O", "4d", 0, 0.2372, 0.822], ["O", "4e", 0.5, 0.2424, 0.8709]], "relaxed_in": "r²SCAN+U (U = 1.7 eV on Mn and 1 eV on V)", "before_relaxation": {"source": "a calculated one from the Materials Project", "space_group": "Amm2", "cell": {"a": 6.525, "b": 5.829, "c": 8.898}, "sites": [["Mg", "2a", 0, 0, 0], ["Mn", "4c", 0.2577, 0, 0.341], ["V", "2a", 0, 0, 0.6897], ["V", "2b", 0.5, 0, 0.9831], ["O", "4c", 0.2066, 0, 0.5765], ["O", "4c", 0.2743, 0, 0.0938], ["O", "4d", 0, 0.2383, 0.8226], ["O", "4e", 0.5, 0.2443, 0.87]]}}, "notes_on_the_results": {"notes": ["Through its 4 O, Mg shares an edge with 1 V, and corners with 6 Mn and 2 V. Through its 6 O, Mn shares edges with 2 Mn, and corners with 3 Mg and 6 V. Through its 4 O, V1 shares an edge with 1 Mg, and corners with 6 Mn. Through its 4 O, V2 shares corners with 2 Mg and 6 Mn.", "Learned potentials relaxed some other structures of this formula and put them higher, and DFT didn't calculate them, so one may still be lower. Of those with another symmetry than this one, the nearest is in space group C2/m, and is estimated to lie about 175 meV per atom higher.", "Occupations of the d shells' natural orbitals, out of 1 for each spin, with U = 1.7 eV on Mn and 1 eV on V: Mn, majority 0.99 × 3, 0.98, 0.97 and minority 0.10, 0.08, 0.03 × 3; V1, 0.39, 0.34 × 2, 0.31, 0.28 in both spins; V2, 0.35 × 2, 0.33, 0.29, 0.28 in both spins."]}, "run_times": {"relaxation_and_ground_state": ["The learned potential PET-OMat, first guess at the structure, which DFT may not use (13 atoms): 11 s on 4 vCPUs (AMD EPYC).", "r²SCAN+U single point, 15 runs (spin-polarised): from 12 s (13 atoms, 45 k-points, light settings) to 41 s (13 atoms, 240 k-points) on 4 vCPUs (AMD EPYC), summing to 4.8 min.", "r²SCAN+U single point, 3 runs (26 atoms, spin-polarised): from 10 s (32 k-points, light settings) to 25 s (120 k-points) on 16 vCPUs (AMD EPYC), summing to 47 s.", "r²SCAN+U relaxation, 2 runs (spin-polarised): 12 s (13 atoms, 60 k-points, 6 steps) and 49 s (26 atoms, 120 k-points, 5 steps) on 16 vCPUs (AMD EPYC).", "r²SCAN+U single point with band energies, 2 runs (26 atoms, 120 k-points, spin-polarised): 35 s (bands at 25 k-points) and 48 s (bands at 73 k-points) on 16 vCPUs (AMD EPYC).", "Together these used 71 vCPU-minutes."]}}